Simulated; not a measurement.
{"formula": "La3Pd20Si6", "space_group": "Fm-3m", "property": "orbital make-up of the electronic states", "method": {"name": "r²SCAN, with Löwdin's projections of the states", "program": "our DFT code", "known_error": "In our tests on 61 crystals, our DFT code and VASP agreed within 0.05 eV on a centre and 1 point on a share nine times in ten, but another choice of orbitals often changes a share by 10 to 60% of itself, and typically moves a centre by 0.1 eV, or by 0.3 for an early metal's d and 0.7 for a metal's p."}, "notes": ["Our DFT code projects the states on free atoms' orbitals, made orthogonal by Löwdin's method, and our own script averages over energy, so counts and shares are approximate.", "A shell's centre is the mean energy of the middle 80% of its filled states, over all its element's atoms, and its marks are the means around their 10% and 90% points. Its count includes its share of the bonds, so a formally empty shell has one too.", "Energies are from the Fermi level, and states are counted down to −12 eV, or −17 for La 5d and Si 3p. A shell may have gaps between its marks, so its centre is a mean and needn't be a level. Weight in a distant band can pull a mark far out, and the centre too.", "Densities of states are of both spins, and are converged to about 5%, except beside narrow peaks and in dips. Those at the Fermi level are averaged over about 0.1 eV, so beside a steep edge they take in its tail.", "The rest of the states lies in shells that aren't named, such as most elements' outer s, or in no orbital, as between the atoms. Most metals' empty p shells aren't projected on, so their neighbours' counts and shares take in part of that weight.", "The d shell of La is wide enough to take in part of the neighbours' states, so its weight in the filled states and at the Fermi level can be too high.", "The f shell of La is empty in the free atom, so its count is mixed in from other states, and its weight in the filled states and at the Fermi level depends much on the projection."], "values": {"filled_shells": {"La 5d": {"electrons_per_atom": 2.0, "centre_eV": -3.14, "lower_mark_eV": -5.9, "upper_mark_eV": -0.6}, "La 4f": {"electrons_per_atom": 0.2, "centre_eV": -2.75, "lower_mark_eV": -4.5, "upper_mark_eV": -0.7}, "Pd 4d": {"electrons_per_atom": 9.3, "centre_eV": -3.26, "lower_mark_eV": -5.2, "upper_mark_eV": -1.6}, "Si 3p": {"electrons_per_atom": 2.8, "centre_eV": -4.26, "lower_mark_eV": -6.2, "upper_mark_eV": -0.7}}, "states_at_the_fermi_level_per_eV_per_atom": 0.38, "mean_states_per_eV_per_atom_in_ranges_from_the_fermi_level": {"−1.5 to 0 eV": 0.54, "−0.3 to 0 eV": 0.39, "0 to 0.3 eV": 0.29, "0 to 1.5 eV": 0.31}, "shares_at_the_fermi_level_percent": {"Pd 4d": 38, "Si 3p": 24, "La 5d": 13, "La 4f": 1, "the rest": 24}, "states_at_the_fermi_level_per_eV_per_atom_of_its_element": {"La 5d": 0.49, "La 4f": 0.045, "Pd 4d": 0.21, "Si 3p": 0.45}}, "structure": {"cell": {"a": 12.36}, "sites": [["La", "4a", 0, 0, 0], ["La", "8c", 0.25, 0.25, 0.25], ["Pd", "32f", 0.3859, 0.3859, 0.3859], ["Pd", "48h", 0, 0.1738, 0.1738], ["Si", "24e", 0.2675, 0, 0]], "relaxed_in": "r²SCAN", "starting_structure": "a calculated one from the Materials Project"}, "ground_state": {"method": "r²SCAN", "program": "our DFT code", "energy_above_hull_meV_per_atom": 0, "magnetic_order": "none"}, "notes_on_the_results": {"notes": ["Within 1.5 eV of the Fermi level the density of states, per eV and atom and averaged over about 0.1 eV, is highest (1.63) at the lower end of that range. Within 1.5 eV of the Fermi level it is lowest (0.23) at +0.50 eV."]}, "run_times": {"this_property": ["Our DFT code, r²SCAN single point with density of states (29 atoms, 5×5×5 k-mesh, 9×9×9 k-mesh for the density of states): 64 s on 16 vCPUs (Intel Xeon)."]}}